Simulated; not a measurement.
{"formula": "KSbSeS", "space_group": "C2", "property": "effective masses", "method": {"name": "r²SCAN+rVV10 without spin–orbit coupling or phonons, as the bare bands' conductivity masses, averaged over each edge's carriers at 300 K", "program": "The DFT code and BoltzTraP2 26.3.1", "known_error": "In our tests against HSE06 with spin–orbit coupling, r²SCAN's mean masses were 8% off for the electrons of 12 semiconductors and 13% off for the holes of nine, which were mostly too light."}, "notes": ["A carrier's mass is the harmonic mean over directions.", "The distance to the next band is the least at one k-point, among the states within 0.1 eV of the edge.", "Spin–orbit coupling on its heavy atoms can change the masses markedly.", "Coordinates of k are in the reciprocal axes of the conventional cell.", "The remaining notes are on the crystal's structure and ground state.", "The gap in r²SCAN+rVV10 is typically 20 to 30% too narrow, by our tests."], "structure": {"cell": {"a": 8.91, "b": 9.153, "c": 7.033, "beta": 121.6}, "sites": [["K", "2a", 0, 0, 0], ["K", "2b", 0, 0.2868, 0.5], ["Sb", "2a", 0, 0.5503, 0], ["Sb", "2b", 0, 0.7369, 0.5], ["Se", "4c", 0.217, 0.5617, 0.4787], ["S", "4c", 0.198, 0.7175, 0.9645]], "relaxed_in": "r²SCAN+rVV10", "starting_structure": "a calculated one from the Open Quantum Materials Database"}, "values": {"electron_mass_mₑ": 0.51, "electron_masses_by_direction_mₑ": {"at 6° from a": 0.35, "along b": 0.37, "at 6° from the normal to the ab plane": 4.3}, "electron_density_of_states_mass_mₑ": 1.1, "effective_density_of_conduction_states_at_300_K_per_cm3": 3e+19, "conduction_bottom_at": "near k = (1.03, 0.01, −0.3)", "distance_to_the_next_conduction_band_eV": 0.09, "hole_mass_mₑ": 0.92, "hole_masses_by_direction_mₑ": {"at 14° from a": 0.65, "along b": 0.82, "at 14° from the normal to the ab plane": 2.0}, "hole_density_of_states_mass_mₑ": 0.95, "effective_density_of_valence_states_at_300_K_per_cm3": 2.3e+19, "valence_top_at": "zone-boundary point k = (0, 1, 0)", "distance_to_the_next_valence_band_eV": 0.46}, "ground_state": {"method": "r²SCAN+rVV10", "program": "dft", "energy_above_hull_meV_per_atom": 10, "magnetic_order": "none"}, "run_times": {"this_property": ["r²SCAN+rVV10 single point with band energies, 5 runs (8 atoms, 36 k-points): from 10 s (bands at 72 k-points) to 38 s (bands at 245 k-points) on 16 vCPUs (Intel Xeon), summing to 2.0 min.", "r²SCAN+rVV10 single point with band energies (8 atoms, 36 k-points, bands at 1 k-point): 11 s on 4 vCPUs (Intel Xeon).", "BoltzTraP2, band interpolation and Boltzmann transport (8 atoms, 3 bands, 550 irreducible k-points): 5 s on 4 vCPUs (AMD EPYC).", "Together these used 33 vCPU-minutes."]}}